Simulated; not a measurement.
{"formula": "Tl4Y3PuTe8", "space_group": "R-3m", "property": "altermagnetism and spin splitting", "method": {"name": "r²SCAN+rVV10", "program": "dft", "known_error": "Its classing of a given order agreed with a second analysis for all 137 antiferromagnets in our tests, so it is as sure as the calculated order and structure."}, "notes": ["The values leave out spin–orbit coupling.", "The remaining notes are on the crystal's structure and ground state.", "A partly filled 5f shell has several states in r²SCAN, and a calculation can end in one that is up to 0.1 eV per atom above the lowest, with another gap and another ranking of the magnetic orders.", "The moments on plutonium are the spins alone, without the orbital moment, which opposes the spin and is usually as large or larger. The real moments on plutonium, and their order, may be quite different, or they may vanish. With five 5f electrons plutonium's real moment is about 1 μB at most, and with six it is zero, so a larger spin here doesn't mean a larger real moment.", "r²SCAN+rVV10 can choose the wrong magnetic order, or give one to a crystal that really has none."], "caution": "The crystal's structure or ground state is in some doubt; see the notes after the results.", "structure": {"cell": {"a": 8.886, "c": 24.179}, "sites": [["Tl", "3a", 0, 0, 0], ["Tl", "9e", 0.5, 0, 0], ["Y", "9d", 0.5, 0, 0.5], ["Pu", "3b", 0, 0, 0.5], ["Te", "6c", 0, 0, 0.2385], ["Te", "18h", 0.1643, 0.8357, 0.0943]], "relaxed_in": "r²SCAN+rVV10", "starting_structure": "a calculated one from the Alexandria database"}, "values": {"is_altermagnet": false, "largest_spin_moment_within_a_sphere_μB": 4.99}, "ground_state": {"method": "r²SCAN+rVV10", "program": "dft", "energy_above_hull_meV_per_atom": 0, "magnetic_order": "antiferromagnetic"}, "notes_on_the_results": {"notes": ["In the calculated order, spins are opposed in 2/3 of the Pu–Pu pairs at 8.89 Å and in 1/3 at 9.55 Å. The real crystal's pattern can be another.", "It isn't an altermagnet, since a translation takes one spin's atoms to the other's, which makes the two spins' bands the same at every k-point. None of the orders that were searched is one.", "The remaining notes are on the crystal's structure and ground state.", "In its magnetic order, a distortion shifts atoms by up to 0.01 Å, which is averaged out in the structure that is given.", "The ground state's band edges weren't searched for again with spin–orbit coupling, so its gap with that may be too wide.", "In r²SCAN+rVV10, a gap as narrow as this crystal's is often half the real one, or less."]}}